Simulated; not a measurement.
{"formula": "RbKPuO4", "space_group": "Cmcm", "property": "band gap", "method": {"name": "HSE06, without phonons or spin–orbit coupling", "program": "dft", "known_error": "We have no test on such magnets, and in our tests on four magnetic dioxides of actinides HSE06 missed the measured gap by 0.3 eV on average."}, "notes": ["Spin–orbit coupling, which is left out, splits a partly filled f shell, and may change this gap markedly.", "Coordinates of k are in the reciprocal axes of the conventional cell.", "The remaining notes are on the crystal's structure and ground state.", "A partly filled 5f shell has several states in r²SCAN, and a calculation can end in one that is up to 0.1 eV per atom above the lowest, with another gap and another ranking of the magnetic orders.", "r²SCAN puts the filled 5f levels of plutonium too high and the empty ones too low, so the real gap may be much wider than r²SCAN's, as it was by 1.5 to 2 eV in our tests of three dioxides.", "r²SCAN can choose the wrong magnetic order, or give one to a crystal that really has none."], "caution": "The crystal's structure or ground state is in some doubt; see the notes after the results.", "structure": {"cell": {"a": 6.139, "b": 13.407, "c": 6.141}, "sites": [["Rb", "4c", 0, 0.098, 0.25], ["K", "4c", 0, 0.3931, 0.25], ["Pu", "4c", 0, 0.7484, 0.25], ["O", "4c", 0, 0.6076, 0.25], ["O", "4c", 0, 0.8882, 0.25], ["O", "8d", 0.25, 0.25, 0]], "relaxed_in": "r²SCAN", "starting_structure": "a calculated one from the Alexandria database"}, "values": {"band_gap_eV": 2.52, "gap_type": "indirect", "valence_top_at": "zone-boundary point k = (0.5, 0.5, 0.5)", "conduction_bottom_at": "zone-boundary point k = (0, 1, 0)", "least_direct_gap_eV": 2.81, "least_direct_gap_at": "zone-boundary point k = (0, 1, 0.5)", "band_gap_with_spin_orbit_eV": null}, "ground_state": {"method": "r²SCAN", "program": "dft", "energy_above_hull_meV_per_atom": 0, "band_gap_eV": 0.69, "band_gap_with_spin_orbit_eV": 0.58, "magnetic_order": "antiferromagnetic"}, "notes_on_the_results": {"notes": ["HSE06 with spin–orbit coupling isn't set up here for magnets. The change that the coupling makes in r²SCAN would leave a gap of 2.41 eV, but what it does to this partly filled shell there needn't hold in HSE06.", "The remaining notes are on the crystal's structure and ground state.", "The ground state's moments on plutonium are the spins alone, without the orbital moments that spin–orbit coupling brings. The real moments on plutonium, and their order, may be quite different, or they may vanish.", "A distortion to a lower symmetry strains the crystal by up to 0.3% and shifts atoms by up to 0.03 Å, which is averaged out in the structure that is given."]}, "run_times": {"this_property": ["HSE06 single point with band energies, 2 runs (14 atoms, 30 k-points, bands at 6 k-points, spin-polarised): 8.0 to 11 min each on 16 vCPUs (Intel Xeon).", "PBEsol+U single point, 2 runs (14 atoms, 12 k-points, spin-polarised): 13 to 19 s each on 4 vCPUs (Intel Xeon).", "PBEsol+U search for the lowest filling of the orbitals (14 atoms, 12 k-points, spin-polarised, light settings): 42 s on 4 vCPUs (Intel Xeon).", "Together these used 5.3 vCPU-hours."]}}